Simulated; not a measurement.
{"formula": "C22H28I2N4O2PtS2", "space_group": "P-1", "property": "Bader charges", "method": {"name": "r²SCAN+rVV10, with Bader's analysis of the density", "program": "our DFT code", "known_error": "In our tests on over 100 crystals, our DFT code's and VASP's mean charges of an element differed by 0.01 e in the median, and by about 0.3 e at most, in perchlorates, where our DFT code's match a calculation with all the electrons."}, "notes": ["Sites are numbered by element in the order of the structure's list, and are given only where an element's atoms differ by 0.05 e or more.", "A Bader charge is not an oxidation state: in a salt it's usually smaller, and in an alloy it also counts how the atoms share the space.", "Our own script averages the atoms' charges, and gives any maximum of the density on a bond between two like atoms of a non-metal or metalloid to those atoms.", "The values leave out spin–orbit coupling.", "The remaining notes are on the crystal's structure and ground state.", "In a crystal of molecules, the gap in r²SCAN+rVV10 was typically 35 to 45% narrower than by G₀W₀ in our tests.", "With spin–orbit coupling a gap in r²SCAN+rVV10 is usually too narrow, so it needn't be nearer the real one than the gap without."], "structure": {"cell": {"a": 7.287, "b": 10.175, "c": 10.427, "alpha": 67.63, "beta": 74.28, "gamma": 70.28}, "sites": [["N", "2i", 0.0601, 0.1207, 0.2314], ["N", "2i", 0.2434, 0.9221, 0.3882], ["H", "2i", 0.0173, 0.4581, 0.35], ["H", "2i", -0.0064, 0.1494, 0.1471], ["H", "2i", 0.1666, 0.2817, 0.7536], ["H", "2i", 0.1911, 0.6686, 0.9226], ["H", "2i", 0.2395, 0.999, 0.4301], ["H", "2i", 0.2568, 0.6986, 0.4819], ["H", "2i", 0.2961, 0.4411, 0.4706], ["H", "2i", 0.349, 0.4205, 0.3025], ["H", "2i", 0.3628, 0.2183, 0.9393], ["H", "2i", 0.3729, 0.4126, 0.0223], ["H", "2i", 0.3659, 0.7898, 0.6353], ["H", "2i", 0.4299, 0.176, 0.4954], ["H", "2i", 0.4587, 0.74, 0.3502], ["H", "2i", 0.4895, 0.519, 0.6473], ["Pt", "1a", 0, 0, 0], ["C", "2i", 0.0455, 0.2269, 0.2883], ["C", "2i", 0.0674, 0.5117, 0.7323], ["C", "2i", 0.0707, 0.6222, 0.7796], ["C", "2i", 0.1532, 0.9732, 0.2783], ["C", "2i", 0.1703, 0.3671, 0.7903], ["C", "2i", 0.1814, 0.5859, 0.8848], ["C", "2i", 0.2801, 0.3312, 0.895], ["C", "2i", 0.286, 0.4409, 0.9414], ["C", "2i", 0.3573, 0.7702, 0.4396], ["C", "2i", 0.4149, 0.4066, 0.3906], ["C", "2i", 0.4697, 0.7526, 0.5504], ["O", "2i", 0.1244, 0.1971, 0.3897], ["S", "2i", 0.1548, 0.8586, 0.194], ["I", "2i", 0.348, 0.9496, 0.841]], "relaxed_in": "r²SCAN+rVV10", "starting_structure": "a measured one from the Crystallography Open Database"}, "values": {"mean_charges_e": {"N": -1.31, "H": 0.11, "Pt": 0.08, "C": 0.23, "O": -1.21, "S": 0.12, "I": -0.3}, "charges_of_unlike_sites_e": {"H1": 0.09, "H2": 0.46, "H3": 0.08, "H4": 0.05, "H5": 0.51, "H6": 0.04, "H7": 0.0, "H8": 0.01, "H9": 0.09, "H10": 0.06, "H11": 0.0, "H12": 0.03, "H13": 0.05, "H14": 0.01, "C1": 1.46, "C2": -0.04, "C3": -0.03, "C4": 0.88, "C5": -0.04, "C6": -0.04, "C7": -0.05, "C8": -0.02, "C9": 0.35, "C10": -0.01, "C11": 0.03}, "mean_basin_volumes_Å3": {"N": 13.0, "H": 6.2, "Pt": 23.9, "C": 9.6, "O": 18.0, "S": 26.9, "I": 47.0}}, "ground_state": {"method": "r²SCAN+rVV10", "program": "our DFT code", "energy_above_hull_meV_per_atom": 161, "magnetic_order": "none"}, "notes_on_the_results": {"notes": ["The basins leave out 3% of the cell, where the density is under 0.001 electrons per bohr³."]}, "run_times": {"this_property": ["Our DFT code, r²SCAN+rVV10 single point with Bader charges (61 atoms, 72 k-points): 43 s on 16 vCPUs (AMD EPYC)."]}}